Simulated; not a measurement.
{"formula": "Mo3Fe3N", "space_group": "Fd-3m", "property": "dilute substitutional solute", "of": {"solute": "Si"}, "method": {"name": "r²SCAN supercell, relaxed in a fixed cell and corrected for its strain", "program": "dft", "known_error": "In pure non-magnetic metals, plain r²SCAN missed 22 measured heats of solution by 0.13 eV on average and up to 0.5, 32 changes of volume by 0.6 Å³ and up to 3.8, with transition metals' the worst, and 18 bindings with a vacancy by 0.07 eV and up to 0.2, and all three heats at saturation were 0.3 to 0.7 eV too high; no compound was checked; no magnet was checked in this functional."}, "notes": ["One atom of Si took the place of one of Fe or Mo or N in a ferromagnetic supercell of 112 atoms that repeats every 11.2 Å, and the atoms were relaxed in the fixed cell. Each of four unlike sites was calculated.", "An element's sites are numbered in the order in which the structure lists them.", "The remaining notes are on the crystal's structure and ground state.", "r²SCAN can give a metal moments that are too large, or that the real one lacks, and can choose the wrong order.", "r²SCAN puts the magnetic metals Cr, Fe and Co too low in energy beside many of their compounds, so this crystal's energy above the hull may be too high."], "structure": {"origin_choice": 2, "cell": {"a": 11.154}, "sites": [["Mo", "48f", 0.4318, 0.125, 0.125], ["Fe", "16c", 0, 0, 0], ["Fe", "32e", 0.2069, 0.2069, 0.2069], ["N", "16d", 0.5, 0.5, 0.5]], "relaxed_in": "r²SCAN", "starting_structure": "a calculated one from the Materials Project"}, "values": {"replaces": "Fe", "site": ["Fe", "16c", 0, 0, 0], "heat_of_solution_from_its_element_eV": -1.88, "chemical_potential_of_the_replaced_atom_for_that_heat_from_its_element_eV": 0.0, "heat_of_solution_at_saturation_eV": -0.21, "change_of_volume_Å3_per_solute_atom": -1.7}, "ground_state": {"method": "r²SCAN", "program": "dft", "energy_above_hull_meV_per_atom": 26, "magnetic_order": "ferromagnetic"}, "notes_on_the_results": {"notes": ["Its heat of solution on Fe1 is −1.88 eV, counted from Si (space group Fd-3m), so dissolving it gives off heat. By these energies the host lies above a mixture of other phases, and so can't grow in equilibrium. The conditions that those would set stand in for its growth, with a chemical potential, counted from the element at 0 K, of 0.00 eV for Fe. The heat would be −1.58 eV on Fe2, 0.83 eV on Mo and 2.20 eV on N. At saturation the heat on Fe1 is −0.21 eV, with chemical potentials, counted from the elements at 0 K, of −1.67 eV for Si and 0.00 eV for Fe, in equilibrium with elemental Fe, elemental Mo, solid Mo₅N₆ (structure by analogy) and solid MoSi₂N₄ from our own calculations. That heat depends on how stable solid Mo₅N₆ and solid MoSi₂N₄ really are, for which only a predicted structure was used. With little or no cost even then, it may dissolve far beyond the dilute limit, or form a compound that isn't listed. The host lies 26 meV per atom above its competing phases of other formulas, and is taken as level with them for the chemical potentials, which is a convention: setting them by the host and some of those phases could move a heat by many times that much.", "With the Si on Fe1, relaxing moves the nearest atoms: 6 Fe by 0.02 Å outwards; 6 Mo by 0.04 Å inwards. The Si stays on the site, and as nearest neighbours has 6 Fe at 2.42 Å and 6 Mo at 2.79 Å. By the cell's stress and the host's bulk modulus, each atom of Si would shrink the crystal by 1.7 Å³, or 13% of a mean atom's volume. The Si has next to no moment. It changes the crystal's net moment by −3.09 μB.", "On Fe2 the Si would change the volume by −2.4 Å³, and has 6 Fe at 2.41 to 2.55 Å and 6 Mo at 2.68 to 2.79 Å. On Mo it would change the volume by −0.6 Å³, ends 0.55 Å off the site, and has 6 Fe at 2.43 to 2.63 Å, 2 N at 2.60 Å and 4 Mo at 2.82 Å. On N it would change the volume by +12.3 Å³, and has 6 Mo at 2.35 Å.", "No site between the atoms was calculated. Each cell was relaxed again after the Si had been pushed 0.3 Å off its place, so that no symmetry could hold it. That gained no more than 0.02 eV. A lower form may still have been missed. Zero-point motion and the entropy of vibrations are left out."]}, "run_times": {"this_property": ["Choice of a supercell, 2 runs: 2 s each on 16 vCPUs (AMD EPYC).", "r²SCAN single point, 7 runs (spin-polarised): from 21 s (28 atoms, 432 k-points) to 12 min (112 atoms, 108 k-points) on 16 vCPUs (AMD EPYC), summing to 29 min.", "r²SCAN relaxation in a fixed cell, 11 runs (112 atoms, 3×3×3 k-mesh, spin-polarised): from 1.7 min (4 steps) to 15 min (7 steps) on 16 vCPUs (AMD EPYC), summing to 71 min.", "r²SCAN relaxation in a fixed cell (112 atoms, 3×3×3 k-mesh, spin-polarised, 8 steps): 11 min on 32 vCPUs (AMD EPYC).", "Together these used 33 vCPU-hours.", "Its runs, timed or not, include those on the perfect crystal, but not any shared ones behind its elements' energies and its competing phases."]}}